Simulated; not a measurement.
{"formula": "SrMg2Bi2", "space_group": "P-3m1", "property": "Seebeck coefficient against doping and temperature", "of": {"carriers": "electrons"}, "method": {"name": "Boltzmann equation at a constant relaxation time, on r²SCAN's bands with spin–orbit coupling and without rVV10", "program": "The DFT code and BoltzTraP2 26.3.1", "known_error": "In our tests on 18 doped crystals with gaps under 1 eV in r²SCAN, it missed 76 measured coefficients by 24 μV/K in the median, and nine in ten by under 100."}, "notes": ["Each mass is that of one parabolic band with as many electrons and the same conductivity or Seebeck coefficient. Those are of the electrons alone, and count the undoped crystal's own among them.", "The values without an axis are for grains of all orientations side by side.", "While one sign of carrier conducts, the coefficient depends on how the relaxation time changes with energy, and not on its length. The second set of values has scattering in proportion to the density of states, which in doped crystals missed measurements by more, nearly always falling short, and sometimes had the wrong sign.", "The highest power factor is sought among the dopings of 10¹⁷ to 10²¹ per cm³ that give the coefficient the carriers' own sign, and leave the Fermi level within 0.5 eV of the gap.", "Doping only moves the Fermi level in the static crystal's bands, which is crude at 10²¹ per cm³. Phonon drag and polarons are left out, and whether the crystal can be so doped or so heated isn't calculated.", "The remaining notes are on the crystal's structure and ground state.", "The ground state's two gaps alone don't show whether spin–orbit coupling has inverted the bands.", "Without spin–orbit coupling, the gap in r²SCAN+rVV10 of a compound of Pb, Bi or Po can be far wider than the real one, as it is in PbTe and Bi₂Te₃.", "With spin–orbit coupling a gap in r²SCAN+rVV10 is usually too narrow, unless the bands are inverted, so it needn't be nearer the real one than the gap without."], "caution": "Some of these results are doubtful; see the notes after them.", "values": {"net_doping_per_cm3": [1e+18, 1e+19, 1e+20, 1e+21], "seebeck_coefficient_microvolt_per_K": {"300 K": [-507, -314, -143, -38], "600 K": [-591, -412, -223, -73], "900 K": [-217, -437, -272, -103]}, "seebeck_coefficient_with_scattering_by_density_of_states_microvolt_per_K": {"300 K": [-297, -117, -63, -22], "600 K": [-430, -270, -128, -43], "900 K": [73, -294, -186, -63]}, "seebeck_coefficient_by_axis_microvolt_per_K": {"a": {"300 K": [-511, -318, -144, -36], "600 K": [-596, -413, -222, -72], "900 K": [-292, -444, -271, -102]}, "c": {"300 K": [-472, -285, -134, -48], "600 K": [-542, -408, -227, -79], "900 K": [125, -379, -279, -104]}}, "conductivity_over_relaxation_time_1e18_per_ohm_m_s": {"300 K": [0.097, 0.95, 8.9, 75], "600 K": [0.089, 0.86, 8.4, 74], "900 K": [0.28, 0.85, 8.0, 71]}, "conductivity_over_relaxation_time_by_axis_1e18_per_ohm_m_s": {"a": {"300 K": [0.13, 1.3, 12, 100], "600 K": [0.12, 1.2, 11, 99], "900 K": [0.34, 1.1, 11, 96]}, "c": {"300 K": [0.032, 0.3, 2.4, 24], "600 K": [0.026, 0.24, 2.3, 23], "900 K": [0.15, 0.26, 2.3, 22]}}, "undoped_seebeck_coefficient_microvolt_per_K": {"300 K": -135, "600 K": -92, "900 K": -86}, "undoped_seebeck_coefficient_with_scattering_by_density_of_states_microvolt_per_K": {"300 K": -220, "600 K": 174, "900 K": 170}, "undoped_seebeck_coefficient_by_axis_microvolt_per_K": {"a": {"300 K": -312, "600 K": -206, "900 K": -173}, "c": {"300 K": 515, "600 K": 331, "900 K": 235}}, "undoped_conductivity_over_relaxation_time_1e18_per_ohm_m_s": {"300 K": 1.7e-05, "600 K": 0.02, "900 K": 0.26}, "undoped_conductivity_over_relaxation_time_by_axis_1e18_per_ohm_m_s": {"a": {"300 K": 2.1e-05, "600 K": 0.023, "900 K": 0.31}, "c": {"300 K": 1.1e-05, "600 K": 0.012, "900 K": 0.17}}, "undoped_carriers_of_each_sign_per_cm3": {"300 K": 95000000000000.0, "600 K": 1.2e+17, "900 K": 1.7e+18}, "fermi_level_above_the_conduction_band_bottom_eV": {"300 K": [-0.06, 0.0, 0.08, 0.3], "600 K": [-0.21, -0.09, 0.04, 0.29], "900 K": [-0.32, -0.2, -0.01, 0.27]}, "conductivity_mass_in_electron_masses": {"300 K": [0.29, 0.3, 0.32, 0.37], "600 K": [0.33, 0.33, 0.34, 0.38], "900 K": [0.35, 0.35, 0.35, 0.4]}, "seebeck_mass_in_electron_masses": {"300 K": [1.1, 1.1, 1.2, 1.3], "600 K": [1.2, 1.2, 1.3, 1.3], "900 K": [1.3, 1.3, 1.3, 1.2]}, "highest_power_factor_over_relaxation_time_1e10_W_per_m_K2_s": {"300 K": 18, "600 K": 49, "900 K": 83}, "doping_at_that_power_factor_per_cm3": {"300 K": 1e+20, "600 K": 3e+20, "900 K": 5e+20}, "seebeck_coefficient_at_that_power_factor_microvolt_per_K": {"300 K": -127, "600 K": -142, "900 K": -151}, "gap_of_these_bands_eV": 0.59}, "structure": {"cell": {"a": 4.798, "c": 7.936}, "sites": [["Sr", "1a", 0, 0, 0], ["Mg", "2d", "1/3", "2/3", 0.3742], ["Bi", "2d", "1/3", "2/3", 0.7467]], "relaxed_in": "r²SCAN+rVV10", "starting_structure": "a calculated one from the Materials Project"}, "ground_state": {"method": "r²SCAN+rVV10", "program": "dft", "energy_above_hull_meV_per_atom": 0, "magnetic_order": "none"}, "notes_on_the_results": {"notes": ["The undoped crystal's own electrons and holes change the coefficient by 10 μV/K or more up to 10¹⁸ per cm³ at 600 K and up to 10¹⁹ at 900 K, and the second set's often at heavier doping and lower temperature too. Those values hang on the gap, and on giving electrons and holes the same relaxation time. r²SCAN usually makes a gap too narrow. HSE06 gives these bands a gap of 0.50 eV.", "The bands have a gap of 0.59 eV, against a gap of 1.17 eV without spin–orbit coupling.", "Within 0.3 eV of their bottom, the conduction bands have minima at Γ (one valley) and at M (3 valleys, 0.03 eV higher). Valleys with a barrier of under 15 meV between them count as one. Where two bands cross, the interpolation can make the crossing look like a valley.", "The sums count the calculated bands' states within 1.2 eV of the band edges, with BoltzTraP2's limit on the Fermi function's argument (fd._FD_XMAX) set to 60. For the second set, our script finds the mean squared velocity at each energy in bins of 0.005 meV, on up to eight randomly shifted k-meshes.", "BoltzTraP2 interpolated the bands from 389 k-points that symmetry leaves distinct, and misses further points near the edges by about 1 meV. As a check, the sums were repeated with those further points in the interpolation, with other random shifts. That changes the given tables of Seebeck coefficients and conductivities by 3% or less, with a coefficient's size taken as at least 86 μV/K and at most 500.", "The undoped values hang on the gap, and the coefficient above all on the assumption that electrons and holes have the same relaxation time. At 600 and 900 K the two sets disagree even in its sign, so the bands alone don't settle it. At 300 K they hold only for a perfect crystal, since a real one's defects can outnumber so few carriers."]}, "run_times": {"this_property": ["r²SCAN single point, 2 runs (5 atoms): 4 s (75 k-points) and 8 s (288 k-points) on 4 vCPUs (AMD EPYC).", "r²SCAN single point with band energies, 2 runs (5 atoms, 75 k-points): 6 s (bands at 19 k-points) and 8 s (bands at 68 k-points) on 4 vCPUs (AMD EPYC).", "r²SCAN+SOC single point with band energies, 4 runs (5 atoms, 75 k-points): from 6 s (bands at 70 k-points) to 22 s (bands at 188 k-points) on 16 vCPUs (AMD EPYC), summing to 49 s.", "BoltzTraP2, band interpolation and Boltzmann transport, 2 runs (5 atoms, 6 bands): 27 s (389 irreducible k-points) and 28 s (425 irreducible k-points) on 4 vCPUs (AMD EPYC).", "BoltzTraP2, band interpolation and search for valleys (5 atoms, 6 bands, 389 irreducible k-points): 15 s on 4 vCPUs (Intel Xeon).", "Together these used 19 vCPU-minutes."]}}